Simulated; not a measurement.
{"series": "Ions by the loss of Me from MMe2Et, in the gas", "what_changes": "the central atom, M", "about": "These values are gathered from the members' own records, and the series may have further members that aren't given here. A pair of members is compared in the methods that have both. The methods disagree on it if two put it in opposite orders, each by more than any stated margin, and it's otherwise too close to tell if one is within that margin. Signs are counted likewise. A percentage is null where the mean size is within the margin. Agreement between methods doesn't show that they're right.", "quantities": [{"quantity": "the threshold at 0 K of dissociative attachment, with the electron on what is lost, in eV", "methods_and_checks": ["A threshold is the least energy that an electron has to bring for the parts at rest, with no barrier or resonance calculated, and a negative one means that the step gives out energy. Single points in PySCF, in a triple-zeta basis with diffuse functions (quadruple zeta for CCSD(T)), on ωB97X-D3(BJ) structures, with a shared spin–orbit shift and, unless the value is vertical, zero-point energy. A member may never have been made. Each ion has the lowest form that any start reached. Other isomers weren't searched for, and may lie lower. Thresholds of attachment aren't checked against measurements."], "members": [{"member": "e⁻ + BMe2Et → BMeEt + CH3⁻", "ωB97M-V": 4.42, "PBE0-D3(BJ)": 4.35, "r²SCAN-D4": 4.19, "B2GP-PLYP-D3(BJ)": 4.35, "CCSD(T)": 4.34}, {"member": "e⁻ + AlMe2Et → AlMeEt + CH3⁻", "ωB97M-V": 3.56, "PBE0-D3(BJ)": 3.44, "r²SCAN-D4": 3.37, "B2GP-PLYP-D3(BJ)": 3.48, "CCSD(T)": 3.47}, {"member": "e⁻ + GaMe2Et → GaMeEt + CH3⁻", "ωB97M-V": 3.16, "PBE0-D3(BJ)": 3.18, "r²SCAN-D4": 3.09, "B2GP-PLYP-D3(BJ)": 3.2, "CCSD(T)": 3.2}, {"member": "e⁻ + InMe2Et → InMeEt + CH3⁻", "ωB97M-V": 2.66, "PBE0-D3(BJ)": 2.65, "r²SCAN-D4": 2.52, "B2GP-PLYP-D3(BJ)": 2.65, "CCSD(T)": 2.64}, {"member": "e⁻ + SiMe2Et → SiMeEt + CH3⁻", "ωB97M-V": 2.51, "PBE0-D3(BJ)": 2.89, "r²SCAN-D4": 2.92, "B2GP-PLYP-D3(BJ)": 2.72, "CCSD(T)": 2.58}, {"member": "e⁻ + GeMe2Et → GeMeEt + CH3⁻", "ωB97M-V": 1.96, "PBE0-D3(BJ)": 2.2, "r²SCAN-D4": 2.19, "B2GP-PLYP-D3(BJ)": 2.1, "CCSD(T)": 2.01}, {"member": "e⁻ + SnMe2Et → SnMeEt + CH3⁻", "ωB97M-V": 1.63, "PBE0-D3(BJ)": 1.77, "r²SCAN-D4": 1.75, "B2GP-PLYP-D3(BJ)": 1.64, "CCSD(T)": 1.6}], "agreement": {"margin": 0.05, "all methods": {"on_each_member's_sign": {"agree": 7, "disagree": 0}, "on_each_pair's_order": {"agree": 20, "disagree": 1}}, "PBE0-D3(BJ) against ωB97M-V": {"on_each_member's_sign": {"agree": 7, "disagree": 0}, "on_each_pair's_order": {"agree": 20, "disagree": 1}, "mean_difference": 0.0829, "mean_absolute_difference_as_percent_of_the_mean_size": 4.9, "mean_absolute_difference_in_changes_between_members_as_percent_of_their_mean_size": 18.6}, "r²SCAN-D4 against ωB97M-V": {"on_each_member's_sign": {"agree": 7, "disagree": 0}, "on_each_pair's_order": {"agree": 20, "disagree": 1}, "mean_difference": 0.0186, "mean_absolute_difference_as_percent_of_the_mean_size": 7.0, "mean_absolute_difference_in_changes_between_members_as_percent_of_their_mean_size": 24.7}, "B2GP-PLYP-D3(BJ) against ωB97M-V": {"on_each_member's_sign": {"agree": 7, "disagree": 0}, "on_each_pair's_order": {"agree": 20, "disagree": 1}, "mean_difference": 0.0343, "mean_absolute_difference_as_percent_of_the_mean_size": 2.8, "mean_absolute_difference_in_changes_between_members_as_percent_of_their_mean_size": 11.0}, "CCSD(T) against ωB97M-V": {"on_each_member's_sign": {"agree": 7, "disagree": 0}, "on_each_pair's_order": {"agree": 21, "disagree": 0}, "mean_difference": -0.00857, "mean_absolute_difference_as_percent_of_the_mean_size": 1.9, "mean_absolute_difference_in_changes_between_members_as_percent_of_their_mean_size": 6.6}}}, {"quantity": "the threshold at 0 K of dissociative ionisation, in eV", "methods_and_checks": ["A threshold is the least energy that an electron has to bring for the parts at rest, with no barrier or resonance calculated, and a negative one means that the step gives out energy. Single points in PySCF, in a triple-zeta basis with diffuse functions (quadruple zeta for CCSD(T)), on ωB97X-D3(BJ) structures, with a shared spin–orbit shift and, unless the value is vertical, zero-point energy. A member may never have been made. Each ion has the lowest form that any start reached. Other isomers weren't searched for, and may lie lower. The check that follows covers only the members that are marked as within it. On 16 measured thresholds of dissociative ionisation (of halomethanes, three hydrides and three carbonyls), ωB97M-V is off by a mean of 0.25 eV (2.1%), which passes the limit of 3% that was set beforehand, as do its trends."], "members": [{"member": "e⁻ + BMe2Et → BMeEt⁺ + CH3 + 2 e⁻", "ωB97M-V": 10.28, "PBE0-D3(BJ)": 10.27, "r²SCAN-D4": 10.1, "B2GP-PLYP-D3(BJ)": 10.21, "CCSD(T)": 10.39}, {"member": "e⁻ + AlMe2Et → AlMeEt⁺ + CH3 + 2 e⁻", "ωB97M-V": 9.57, "PBE0-D3(BJ)": 9.5, "r²SCAN-D4": 9.45, "B2GP-PLYP-D3(BJ)": 9.47, "CCSD(T)": 9.64}, {"member": "e⁻ + GaMe2Et → GaMeEt⁺ + CH3 + 2 e⁻", "ωB97M-V": 9.04, "PBE0-D3(BJ)": 8.94, "r²SCAN-D4": 8.89, "B2GP-PLYP-D3(BJ)": 8.95, "CCSD(T)": 9.14}, {"member": "e⁻ + InMe2Et → InMeEt⁺ + CH3 + 2 e⁻", "ωB97M-V": 8.46, "PBE0-D3(BJ)": 8.3, "r²SCAN-D4": 8.21, "B2GP-PLYP-D3(BJ)": 8.31, "CCSD(T)": 8.47}, {"member": "e⁻ + SiMe2Et → SiMeEt⁺ + CH3 + 2 e⁻", "ωB97M-V": 10.2, "PBE0-D3(BJ)": 10.27, "r²SCAN-D4": 10.15, "B2GP-PLYP-D3(BJ)": 10.2, "CCSD(T)": 10.37}, {"member": "e⁻ + GeMe2Et → GeMeEt⁺ + CH3 + 2 e⁻", "ωB97M-V": 9.71, "PBE0-D3(BJ)": 9.7, "r²SCAN-D4": 9.62, "B2GP-PLYP-D3(BJ)": 9.7, "CCSD(T)": 9.88}, {"member": "e⁻ + SnMe2Et → SnMeEt⁺ + CH3 + 2 e⁻", "ωB97M-V": 9.18, "PBE0-D3(BJ)": 9.09, "r²SCAN-D4": 8.98, "B2GP-PLYP-D3(BJ)": 9.08, "CCSD(T)": 9.26}], "agreement": {"margin": 0.05, "all methods": {"on_each_member's_sign": {"agree": 7, "disagree": 0}, "on_each_pair's_order": {"agree": 20, "disagree": 0, "too_close_to_tell": 1}}, "PBE0-D3(BJ) against ωB97M-V": {"on_each_member's_sign": {"agree": 7, "disagree": 0}, "on_each_pair's_order": {"agree": 20, "disagree": 0, "too_close_to_tell": 1}, "mean_difference": -0.0529, "mean_absolute_difference_as_percent_of_the_mean_size": 0.8, "mean_absolute_difference_in_changes_between_members_as_percent_of_their_mean_size": 11.4}, "r²SCAN-D4 against ωB97M-V": {"on_each_member's_sign": {"agree": 7, "disagree": 0}, "on_each_pair's_order": {"agree": 20, "disagree": 0, "too_close_to_tell": 1}, "mean_difference": -0.149, "mean_absolute_difference_as_percent_of_the_mean_size": 1.6, "mean_absolute_difference_in_changes_between_members_as_percent_of_their_mean_size": 10.6}, "B2GP-PLYP-D3(BJ) against ωB97M-V": {"on_each_member's_sign": {"agree": 7, "disagree": 0}, "on_each_pair's_order": {"agree": 20, "disagree": 0, "too_close_to_tell": 1}, "mean_difference": -0.0743, "mean_absolute_difference_as_percent_of_the_mean_size": 0.8, "mean_absolute_difference_in_changes_between_members_as_percent_of_their_mean_size": 7.9}, "CCSD(T) against ωB97M-V": {"on_each_member's_sign": {"agree": 7, "disagree": 0}, "on_each_pair's_order": {"agree": 20, "disagree": 0, "too_close_to_tell": 1}, "mean_difference": 0.101, "mean_absolute_difference_as_percent_of_the_mean_size": 1.1, "mean_absolute_difference_in_changes_between_members_as_percent_of_their_mean_size": 8.5}}}, {"quantity": "the threshold at 0 K of dissociative attachment, with the electron on what remains, in eV", "methods_and_checks": ["A threshold is the least energy that an electron has to bring for the parts at rest, with no barrier or resonance calculated, and a negative one means that the step gives out energy. Single points in PySCF, in a triple-zeta basis with diffuse functions (quadruple zeta for CCSD(T)), on ωB97X-D3(BJ) structures, with a shared spin–orbit shift and, unless the value is vertical, zero-point energy. A member may never have been made. Each ion has the lowest form that any start reached. Other isomers weren't searched for, and may lie lower. Thresholds of attachment aren't checked against measurements."], "members": [{"member": "e⁻ + BMe2Et → BMeEt⁻ + CH3", "ωB97M-V": 4.31, "PBE0-D3(BJ)": 4.28, "r²SCAN-D4": 4.11, "B2GP-PLYP-D3(BJ)": 4.23, "CCSD(T)": 4.13}, {"member": "e⁻ + AlMe2Et → AlMeEt⁻ + CH3", "ωB97M-V": 2.64, "PBE0-D3(BJ)": 2.54, "r²SCAN-D4": 2.46, "B2GP-PLYP-D3(BJ)": 2.58, "CCSD(T)": 2.49}, {"member": "e⁻ + GaMe2Et → GaMeEt⁻ + CH3", "ωB97M-V": 2.2, "PBE0-D3(BJ)": 2.19, "r²SCAN-D4": 2.04, "B2GP-PLYP-D3(BJ)": 2.19, "CCSD(T)": 2.17}, {"member": "e⁻ + InMe2Et → InMeEt⁻ + CH3", "ωB97M-V": 1.47, "PBE0-D3(BJ)": 1.41, "r²SCAN-D4": 1.21, "B2GP-PLYP-D3(BJ)": 1.36, "CCSD(T)": 1.36}, {"member": "e⁻ + SiMe2Et → SiMeEt⁻ + CH3", "ωB97M-V": 2.19, "PBE0-D3(BJ)": 2.22, "r²SCAN-D4": 2.07, "B2GP-PLYP-D3(BJ)": 2.21, "CCSD(T)": 2.13}, {"member": "e⁻ + GeMe2Et → GeMeEt⁻ + CH3", "ωB97M-V": 1.5, "PBE0-D3(BJ)": 1.5, "r²SCAN-D4": 1.31, "B2GP-PLYP-D3(BJ)": 1.5, "CCSD(T)": 1.47}, {"member": "e⁻ + SnMe2Et → SnMeEt⁻ + CH3", "ωB97M-V": 0.93, "PBE0-D3(BJ)": 0.88, "r²SCAN-D4": 0.7, "B2GP-PLYP-D3(BJ)": 0.84, "CCSD(T)": 0.85}], "agreement": {"margin": 0.05, "all methods": {"on_each_member's_sign": {"agree": 7, "disagree": 0}, "on_each_pair's_order": {"agree": 19, "disagree": 0, "too_close_to_tell": 2}}, "PBE0-D3(BJ) against ωB97M-V": {"on_each_member's_sign": {"agree": 7, "disagree": 0}, "on_each_pair's_order": {"agree": 19, "disagree": 0, "too_close_to_tell": 2}, "mean_difference": -0.0314, "mean_absolute_difference_as_percent_of_the_mean_size": 1.8, "mean_absolute_difference_in_changes_between_members_as_percent_of_their_mean_size": 4.2}, "r²SCAN-D4 against ωB97M-V": {"on_each_member's_sign": {"agree": 7, "disagree": 0}, "on_each_pair's_order": {"agree": 19, "disagree": 0, "too_close_to_tell": 2}, "mean_difference": -0.191, "mean_absolute_difference_as_percent_of_the_mean_size": 8.8, "mean_absolute_difference_in_changes_between_members_as_percent_of_their_mean_size": 4.4}, "B2GP-PLYP-D3(BJ) against ωB97M-V": {"on_each_member's_sign": {"agree": 7, "disagree": 0}, "on_each_pair's_order": {"agree": 19, "disagree": 0, "too_close_to_tell": 2}, "mean_difference": -0.0471, "mean_absolute_difference_as_percent_of_the_mean_size": 2.4, "mean_absolute_difference_in_changes_between_members_as_percent_of_their_mean_size": 4.9}, "CCSD(T) against ωB97M-V": {"on_each_member's_sign": {"agree": 7, "disagree": 0}, "on_each_pair's_order": {"agree": 19, "disagree": 0, "too_close_to_tell": 2}, "mean_difference": -0.0914, "mean_absolute_difference_as_percent_of_the_mean_size": 4.2, "mean_absolute_difference_in_changes_between_members_as_percent_of_their_mean_size": 5.6}}}]}